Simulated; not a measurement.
{"formula": "Pd3Pt4Ge", "space_group": "I4/mmm", "property": "plasma frequency and Fermi velocity", "method": {"name": "r²SCAN", "program": "The DFT code and BoltzTraP2 26.3.1", "known_error": "In our tests on 28 metals, its plasma frequencies missed the measured ones by 13% in the median and were mostly too high, most of all in the magnets Fe and FeSn, at 1.7 and 2.6 times the measured."}, "notes": ["BoltzTraP2 interpolated the bands from 2669 irreducible k-points. The sums over the Fermi surface are at 300 K, without spin–orbit coupling. The plasma frequency is Drude's, unscreened. All electrons are taken to have one mean free path λ, which isn't calculated. Correlations that make electrons heavier are left out."], "structure": {"cell": {"a": 3.958, "c": 15.328}, "sites": [["Pd", "2a", 0, 0, 0], ["Pd", "4e", 0, 0, 0.248], ["Pt", "8g", 0, 0.5, 0.121], ["Ge", "2b", 0, 0, 0.5]], "relaxed_in": "r²SCAN", "starting_structure": "a calculated one from the Alexandria database"}, "values": {"plasma_frequency_eV": 3.51, "rms_fermi_velocity_1e5_m_per_s": 2.51, "resistivity_times_mean_free_path_1e-16_ohm_m2": 12.1, "lowest_plasma_frequency_eV": 2.6, "highest_plasma_frequency_eV": 3.89, "resistivity_times_mean_free_path_along_best_axis_1e-16_ohm_m2": 9.86, "resistivity_times_mean_free_path_along_worst_axis_1e-16_ohm_m2": 22.5}, "ground_state": {"method": "r²SCAN", "program": "dft", "energy_above_hull_meV_per_atom": 61, "magnetic_order": "none"}, "notes_on_the_results": {"notes": ["The plasma frequency is 3.89 eV in the ab plane and 2.60 along c, with a root mean square of 3.51. On their own k-mesh, these sums have 1.12 states per eV and atom at the Fermi level.", "The resistivity times λ is 9.86 × 10⁻¹⁶ Ω m² in the ab plane and 22.5 along c, with a harmonic mean of 12.1."]}, "run_times": {"this_property": ["r²SCAN single point with band energies, 2 runs (8 atoms, 400 k-points): 16 s (bands at 65 k-points) and 20 s (bands at 161 k-points) on 4 vCPUs (AMD EPYC).", "r²SCAN single point with band energies, 9 runs (8 atoms, 400 k-points): from 10 s (bands at 320 k-points) to 19 s (bands at 1,066 k-points) on 16 vCPUs (AMD EPYC), summing to 1.9 min.", "BoltzTraP2, band interpolation and Boltzmann transport, 5 runs (8 atoms, 9 bands): from 3 s (65 irreducible k-points) to 55 s (2,669 irreducible k-points) on 4 vCPUs (AMD EPYC), summing to 79 s.", "Together these used 37 vCPU-minutes."]}}